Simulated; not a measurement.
{"formula": "Sr2Ca2As2O", "space_group": "I4/mmm", "property": "electronic permittivity and Born charges", "method": {"name": "HSE06 perturbation theory, with the ions held, on the structure from r²SCAN+rVV10", "program": "dft", "known_error": "In our tests of HSE06 on 19 crystals without moments, the electronic permittivity was typically 2% from the measured one, and at worst 35% too low."}, "notes": ["The indices and the reflectance, at normal incidence, hold well below the gap and above the vibrations, and the polarisability is by Clausius and Mossotti's relation. A single permittivity is a mean over directions, and the single index and the reflectance follow from the mean electronic permittivity. The principal indices are listed lowest first, and the birefringence is their spread.", "Tensors have x along a and y in the plane of a and b, and a Born tensor is that of the atom at its site's listed position, with a row for each direction of the field.", "The structure's stability wasn't tested in HSE06.", "The remaining notes are on the crystal's structure and ground state.", "The gap in r²SCAN+rVV10 is typically 20 to 30% too narrow, by our tests."], "caution": "Some of these results are doubtful; see the notes after them.", "structure": {"cell": {"a": 4.6, "c": 16.058}, "sites": [["Sr", "4e", 0, 0, 0.1702], ["Ca", "4c", 0, 0.5, 0], ["As", "4e", 0, 0, 0.3682], ["O", "2a", 0, 0, 0]], "relaxed_in": "r²SCAN+rVV10", "starting_structure": "a calculated one, made by putting other elements into a structure from the Materials Project or the Crystallography Open Database and relaxing it with the learned potential PET-OMat"}, "values": {"electronic_permittivity": 6.58, "refractive_index": 2.57, "principal_refractive_indices": [2.511, 2.593, 2.593], "birefringence": 0.082, "reflectance_below_the_gap": 0.193, "electronic_polarisability_Å3_per_formula_unit": 26.4, "electronic_permittivity_tensor": [[6.72, 0, 0], [0, 6.72, 0], [0, 0, 6.3]], "born_charges_e": [{"site": "Sr", "mean": 2.32, "tensor": [[2.39, 0, 0], [0, 2.39, 0], [0, 0, 2.18]]}, {"site": "Ca", "mean": 2.25, "tensor": [[2.63, 0, 0], [0, 1.97, 0], [0, 0, 2.15]]}, {"site": "As", "mean": -3.05, "tensor": [[-3.08, 0, 0], [0, -3.08, 0], [0, 0, -2.98]]}, {"site": "O", "mean": -3.05, "tensor": [[-3.22, 0, 0], [0, -3.22, 0], [0, 0, -2.7]]}]}, "ground_state": {"method": "r²SCAN+rVV10", "program": "dft", "energy_above_hull_meV_per_atom": 0, "magnetic_order": "none"}, "notes_on_the_results": {"notes": ["Where the gap without exact exchange is narrow or closed, as it is here, HSE06's electronic permittivity can be far off."]}, "run_times": {"this_property": ["HSE06 single point (7 atoms, 75 k-points): 20 s on 16 vCPUs (Intel Xeon).", "HSE06 DFPT permittivity and Born charges with their ground state (7 atoms, 75 k-points, 144-point k-mesh for the field's response in a reduced basis, 1,728-point k-mesh for the sum of the electric susceptibility, 3×3×3 k-mesh for the exact exchange in that response): 11 min on 32 vCPUs (Intel Xeon).", "Together these used 5.9 vCPU-hours."]}}